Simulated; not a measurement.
{"formula": "CrPdPt4", "space_group": "Pmmm", "property": "relaxed structure and formation energy", "method": {"name": "r²SCAN", "program": "dft", "known_error": "On magnetic metals in our tests, it missed measured formation enthalpies by 0.08 eV per atom and volumes by 2% on average. Its competing phases and elements may have used any of our builds. Put on one zero, their energies agreed within 0.13 meV per atom in nine of ten, but about one magnetic run in fifty ended in another state."}, "notes": ["A learned potential took the relaxation's first steps, and DFT finished it. No distortion of lower symmetry was looked for, except any that an order of spins or orbitals brings, so the crystal may be unstable against one.", "The values with spin–orbit coupling rest on a further run, with no atom moved and the spins started along c. All the others leave it out.", "The hull is built from a list of measured and predicted phases of these elements, in the same method. Most of those were relaxed by a learned potential and then loosely by DFT, which in a few left the potential's cell as it was.", "In our tests the cohesive energies of 22 transition metals missed by 0.4 eV per atom on average, and a compound carries its elements' errors in proportion.", "The states at the Fermi level are averaged over about 0.1 eV.", "A label such as Pt1 counts that element's sites, in the structure's order.", "The formation energy is relative to antiferromagnetic bcc Cr, fcc Pd (ferromagnetic in r²SCAN, unlike the real metal; the moments lower that metal by about 10 meV per Pd atom) and fcc Pt.", "Our list of phases has no other structure of this formula, so none was compared.", "r²SCAN puts the magnetic metals Cr, Fe and Co too low in energy beside many of their compounds, so one that has been made can seem unstable, most of all where that element is among its competing phases. In our tests, the formation energies of CoSb, Co₂P, Zr₂Co, HfCo₂, FeGe, FeSi and Cr₃Si lay about 0.1 to 0.2 eV per atom above measured ones, but those of Pt's alloys with Cr or Fe (CrPt₃, FePt, FePt₃ and Fe₃Pt) lay about as far below.", "r²SCAN can give a metal moments that are too large, or that the real one lacks, and can choose the wrong order."], "structure": {"cell": {"a": 2.753, "b": 3.91, "c": 8.311}, "sites": [["Cr", "1a", 0, 0, 0], ["Pd", "1h", 0.5, 0.5, 0.5], ["Pt", "2q", 0, 0, 0.3298], ["Pt", "2t", 0.5, 0.5, 0.1607]], "relaxed_in": "r²SCAN", "before_relaxation": {"source": "a calculated one from the Alexandria database", "space_group": "Pmmm", "cell": {"a": 2.784, "b": 3.892, "c": 8.381}, "sites": [["Cr", "1a", 0, 0, 0], ["Pd", "1h", 0.5, 0.5, 0.5], ["Pt", "2q", 0, 0, 0.3282], ["Pt", "2t", 0.5, 0.5, 0.1585]]}}, "values": {"formation_energy_eV_per_atom": -0.199, "energy_above_hull_meV_per_atom": 46, "cohesive_energy_eV_per_atom": 5.25, "band_gap_eV": 0.0, "states_at_fermi_level_per_eV_per_atom": 1.28, "unenhanced_sommerfeld_coefficient_mJ_per_K2_per_mol_of_atoms": 3.03, "density_g_per_cm3": 17.43, "volume_Å3_per_atom": 14.91, "magnetic_order": "antiferromagnetic", "kind_of_order_is_decided_in_this_method": true, "net_moment_μB_per_formula_unit": 0.0, "formation_energy_with_spin_orbit_eV_per_atom": -0.192, "band_gap_with_spin_orbit_eV": 0.0, "states_at_fermi_level_with_spin_orbit_per_eV_per_atom": 1.27, "dimensions_of_bonding": 3, "is_polar": false, "nearest_neighbours_Å": {"Pt–Pt": 2.67, "Cr–Pt": 2.74, "Pd–Pd": 2.75}, "neighbours": {"Cr": "10 Pt at 2.74 Å and 2 Cr at 2.75 Å [cuboctahedron]", "Pd": "2 Pd at 2.75 Å and 10 Pt (8 at 2.78 and 2 at 2.82 Å) [cuboctahedron]", "Pt1": "1 Cr at 2.74 Å, 7 Pt (2 at 2.75, 4 at 2.77 and 1 at 2.83 Å) and 4 Pd at 2.78 Å [cuboctahedron]", "Pt2": "7 Pt (1 at 2.67, 2 at 2.75 and 4 at 2.77 Å), 4 Cr at 2.74 Å and 1 Pd at 2.82 Å [cuboctahedron]"}, "lowest_mixture_of_other_formulas": [{"formula": "CrPd2Pt5", "space_group": "I4/mmm", "share_of_atoms": 0.667, "formation_energy_eV_per_atom": -0.201, "structure_is_by_analogy": true}, {"formula": "CrPt3", "space_group": "Pm-3m", "share_of_atoms": 0.333, "formation_energy_eV_per_atom": -0.334, "structure_is_from": "the Materials Project"}], "energy_above_that_mixture_meV_per_atom": 46}, "run_times": {"relaxation_and_ground_state": ["The learned potential PET-OMat, first guess at the structure, which DFT may not use (6 atoms): 7 s on 4 vCPUs (AMD EPYC).", "r²SCAN single point, 5 runs (6 atoms): from 10 s (96 k-points, spin-polarised) to 39 s (936 k-points, spin-polarised) on 4 vCPUs (AMD EPYC), summing to 99 s.", "r²SCAN single point, 11 runs (spin-polarised): from 11 s (12 atoms, 240 k-points, light settings) to 26 s (24 atoms, 120 k-points, light settings) on 16 vCPUs (AMD EPYC), summing to 2.9 min.", "r²SCAN relaxation, 4 runs (spin-polarised): from 11 s (6 atoms, 420 k-points, 5 steps) to 34 s (12 atoms, 504 k-points, 4 steps) on 16 vCPUs (AMD EPYC), summing to 81 s.", "r²SCAN single point with band energies (12 atoms, 504 k-points, bands at 240 k-points, spin-polarised): 40 s on 16 vCPUs (AMD EPYC).", "r²SCAN single point with density of states (12 atoms, 108 k-points, 864-point k-mesh for the density of states, spin-polarised): 22 s on 16 vCPUs (AMD EPYC).", "r²SCAN+SOC single point with density of states (12 atoms, 108 k-points, 864-point k-mesh for the density of states): 68 s on 16 vCPUs (AMD EPYC).", "Together these used 1.8 vCPU-hours."]}}